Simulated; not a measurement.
{"formula": "FeP4", "space_group": "P2_1/c", "property": "relaxed structure and ground state", "method": {"name": "PBE", "program": "VASP 6.6.1", "in_general": "The crystal is relaxed with density functional theory in VASP, a plane-wave PAW code, using PBE, a GGA functional, with spin. DFT starts from a learned potential's guess (PET-MAD or PET-OMat) where that lies near the starting structure, and from the starting structure too where the guess goes far. A few collinear magnetic orders are tried wherever a moment survives, and the relaxation keeps the starting symmetry unless such an order lowers it. All this is at 0 K, for perfectly ordered crystals, without zero-point energy, spin–orbit coupling, a Hubbard U or long-range dispersion forces. VASP gives the energies, forces and stresses, and our own optimiser moves the atoms and the cell, with the stress corrected for the finite cutoff."}, "structure": {"cell": {"a": 4.624, "b": 13.696, "c": 7.023, "beta": 101.46}, "sites": [["Fe", "2a", 0, 0, 0], ["Fe", "4e", 0.1415, 0.1699, 0.3818], ["P", "4e", 0.0707, 0.7251, 0.8643], ["P", "4e", 0.1946, 0.554, 0.2505], ["P", "4e", 0.2631, 0.6127, 0.6943], ["P", "4e", 0.3439, 0.107, 0.1472], ["P", "4e", 0.368, 0.0561, 0.5705], ["P", "4e", 0.4922, 0.2197, 0.9692]], "relaxed_in": "PBE", "starting_structure": "a calculated one from the Materials Project", "before_relaxation": {"space_group": "P2_1/c", "cell": {"a": 4.608, "b": 13.618, "c": 6.985, "beta": 101.53}, "sites": [["Fe", "2a", 0, 0, 0], ["Fe", "4e", 0.1422, 0.1695, 0.3813], ["P", "4e", 0.0733, 0.7249, 0.8643], ["P", "4e", 0.1967, 0.5535, 0.2505], ["P", "4e", 0.264, 0.613, 0.6954], ["P", "4e", 0.3458, 0.1073, 0.1465], ["P", "4e", 0.3687, 0.0559, 0.5707], ["P", "4e", 0.4926, 0.2193, 0.9687]]}}, "values": {"volume_Å3_per_atom": 14.53, "density_g_per_cm3": 4.11, "formation_energy_eV_per_atom": -0.406, "band_gap_eV": 0.88, "least_direct_gap_eV": 0.92, "magnetic_order": "none"}, "notes_on_the_results": {"notes": ["Relaxed FeP₄: space group P2_1/c, 30 atoms in the primitive cell, 14.53 Å³ per atom, 4.11 g/cm³", "Neighbours: Fe1 and Fe2 have 6 P at 2.18 to 2.33 Å [FeP₆ octahedron, angles 77 to 102°]. P1, P2 and P4 have 2 P at 2.18 to 2.26 Å and 2 Fe at 2.22 to 2.33 Å. P3, P5 and P6 have 3 P at 2.18 to 2.30 Å and 1 Fe at 2.18 to 2.25 Å. The shortest Fe–Fe distance is 3.51 Å.", "Formation energy: −0.406 eV per atom, from ferromagnetic bcc Fe (space group Im-3m) and black P (space group Cmce; measured enthalpies usually start from red P or else from white P, which lies higher).", "Magnetism: no moments survive from a start with parallel spins.", "Band gap (PBE): 0.88 eV, indirect, from a point near k = (0.2, 0, −0.4) to a point near k = (0.2, 0, −0.26). At their nearest, the two edges' k-points lie 0.13 Å⁻¹ apart. The least direct gap is 0.92 eV, at a point near k = (0.22, 0, −0.33). Here k is in the reciprocal axes of the conventional cell."]}, "run_times": {"this_calculation": ["The learned potential PET-OMat, first guess at the structure, which DFT may not use (30 atoms): 12 s on 4 vCPUs (AMD EPYC).", "VASP, PBE single point, 2 runs (30 atoms): 80 s (12 k-points, spin-polarised, light settings) and 2.1 min (56 k-points) on 32 vCPUs (Intel Xeon).", "The learned potential PET-OMat, finite-difference Hessian to precondition DFT's relaxation (30 atoms): 15 s on 4 vCPUs (Intel Xeon).", "VASP, PBE relaxation (30 atoms, 12 k-points, 3 steps): 2.0 min on 32 vCPUs (Intel Xeon).", "VASP, PBE single point with band energies (30 atoms, 56 k-points, bands at 157 k-points): 21 min on 32 vCPUs (AMD EPYC).", "Together these used 14 vCPU-hours."]}}